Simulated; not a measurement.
{"formula": "ScMn6Si6", "space_group": "P6/mmm", "property": "altermagnetism and spin splitting", "method": {"name": "r²SCAN", "program": "dft", "known_error": "Its classing of a given order agreed with a second analysis for all 137 antiferromagnets in our tests, so it is as sure as the calculated order and structure."}, "notes": ["The remaining notes are on the crystal's structure and ground state.", "r²SCAN can give a metal moments that are too large, or that the real one lacks, and can choose the wrong order."], "structure": {"cell": {"a": 4.992, "c": 7.818}, "sites": [["Sc", "1a", 0, 0, 0], ["Mn", "6i", 0.5, 0, 0.2502], ["Si", "2c", "1/3", "2/3", 0], ["Si", "2d", "1/3", "2/3", 0.5], ["Si", "2e", 0, 0, 0.3452]], "relaxed_in": "r²SCAN", "starting_structure": "a calculated one, made by putting other elements into a structure from the Materials Project or the Crystallography Open Database and relaxing it with the learned potential PET-OMat"}, "values": {"is_altermagnet": false, "largest_spin_moment_within_a_sphere_μB": 2.2, "best_other_order_less_best_altermagnet_meV_per_magnetic_atom": -197}, "ground_state": {"method": "r²SCAN", "program": "dft", "energy_above_hull_meV_per_atom": 2, "magnetic_order": "antiferromagnetic"}, "notes_on_the_results": {"notes": ["In the calculated order, spins are parallel out to 2.50 Å, and opposed in half of the Mn–Mn pairs at 3.91 Å and in none at 4.32 Å. The real crystal's pattern can be another.", "It isn't an altermagnet, since a translation takes one spin's atoms to the other's, which makes the two spins' bands the same at every k-point. Of the orders that were searched, the best altermagnet lies 197 meV per Mn higher. That compares the best order of each sort on the structure and k-points of the search's rougher runs, and so leaves out what each gains by relaxing."]}}